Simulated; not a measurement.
{"formula": "C4H8CdO6", "space_group": "P2_1/c", "property": "orbital make-up of the electronic states", "method": {"name": "r²SCAN+rVV10, with Löwdin's projections of the states", "program": "our DFT code", "known_error": "In our tests on 61 crystals, our DFT code and VASP agreed within 0.05 eV on a centre and 1 point on a share nine times in ten, but another choice of orbitals often changes a share by 10 to 60% of itself, and typically moves a centre by 0.1 eV, or by 0.3 for an early metal's d and 0.7 for a metal's p."}, "notes": ["Our DFT code projects the states on free atoms' orbitals, made orthogonal by Löwdin's method, and our own script averages over energy, so counts and shares are approximate.", "A shell's centre is the mean energy of the middle 80% of its filled states, over all its element's atoms, and its marks are the means around their 10% and 90% points. Its count includes its share of the bonds, so a formally empty shell has one too.", "What a shell has below the lowest energy that is counted, as in the 2s bands of N, O and F, is left out, so its count can be short.", "In our tests against measurement (in arXiv:1505.05245 and arXiv:2007.11150), r²SCAN put the d states of Zn and Cd 1.6 to 3.2 eV too high.", "Energies are from the valence-band top, and states are counted down to −12 eV, or −17 for Cd 4d. A shell may have gaps between its marks, so its centre is a mean and needn't be a level. Weight in a distant band can pull a mark far out, and the centre too.", "The shares of the highest filled and the lowest empty state are means over any states that are degenerate with them. Those within 0.3 eV can differ, since a flatter band nearby can outweigh that state.", "The remaining notes are on the crystal's structure and ground state.", "The gap in r²SCAN+rVV10 is typically 20 to 30% too narrow, by our tests."], "caution": "Some of these results are doubtful; see the notes after them.", "values": {"filled_shells": {"Cd 4d": {"electrons_per_atom": 10.0, "centre_eV": -5.76, "lower_mark_eV": -6.7, "upper_mark_eV": -3.9}, "H 1s": {"electrons_per_atom": 0.5, "centre_eV": -5.45, "lower_mark_eV": -9.0, "upper_mark_eV": -2.4}, "C 2p": {"electrons_per_atom": 2.5, "centre_eV": -4.87, "lower_mark_eV": -8.7, "upper_mark_eV": -2.0}, "O 2p": {"electrons_per_atom": 4.9, "centre_eV": -3.17, "lower_mark_eV": -7.3, "upper_mark_eV": -0.5}}, "shares_within_0.3_eV_of_the_valence_band_top_percent": {"O 2p": 88, "C 2p": 5, "Cd 4d": 5, "H 1s": 1, "the rest": 2}, "shares_within_0.3_eV_of_the_conduction_band_bottom_percent": {"C 2p": 21, "H 1s": 20, "O 2p": 16, "the rest": 42}, "shares_of_the_highest_filled_state_percent": {"O 2p": 85, "C 2p": 6, "Cd 4d": 6, "the rest": 2}, "shares_of_the_lowest_empty_state_percent": {"H 1s": 23, "O 2p": 7, "C 2p": 6, "the rest": 63}}, "structure": {"cell": {"a": 7.572, "b": 12.256, "c": 7.812, "beta": 91.34}, "sites": [["Cd", "4e", 0.1746, 0.0907, 0.0783], ["H", "4e", 0.0377, 0.0052, 0.6751], ["H", "4e", 0.0209, 0.1078, 0.4009], ["H", "4e", 0.2406, 0.6239, 0.2318], ["H", "4e", 0.2957, 0.1635, 0.7611], ["H", "4e", 0.3169, 0.6753, 0.7585], ["H", "4e", 0.3652, 0.0444, 0.7913], ["H", "4e", 0.347, 0.6174, 0.037], ["H", "4e", 0.4165, 0.6795, 0.5615], ["C", "4e", 0.1375, 0.691, 0.5516], ["C", "4e", 0.3132, 0.7183, 0.6355], ["C", "4e", 0.3465, 0.661, 0.1595], ["C", "4e", 0.4838, 0.1338, 0.2459], ["O", "4e", 0.0211, 0.7391, 0.0195], ["O", "4e", 0.0635, 0.0428, 0.3404], ["O", "4e", 0.1124, 0.5907, 0.5135], ["O", "4e", 0.2572, 0.0905, 0.7963], ["O", "4e", 0.3708, 0.2073, 0.21], ["O", "4e", 0.4581, 0.0363, 0.1995]], "relaxed_in": "r²SCAN+rVV10", "starting_structure": "a measured one from the Crystallography Open Database"}, "ground_state": {"method": "r²SCAN+rVV10", "program": "our DFT code", "energy_above_hull_meV_per_atom": 73, "magnetic_order": "none"}, "notes_on_the_results": {"notes": ["The rest of the states lies in shells that aren't named, such as most elements' outer s, or in no orbital, as between the atoms. At the conduction-band bottom it is so large that the named shells are a poor description. Most metals' empty p shells aren't projected on, so their neighbours' counts and shares take in part of that weight."]}, "run_times": {"this_property": ["Our DFT code, r²SCAN+rVV10 single point with density of states (76 atoms, 48 k-points, 280-point k-mesh for the density of states): 2.3 min on 16 vCPUs (AMD EPYC)."]}}